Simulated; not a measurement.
{"formula": "La5Pb3", "space_group": "P6_3/mcm", "property": "electron–phonon coupling and superconductivity", "method": {"name": "An attempt at harmonic phonons and their coupling to the electrons by linear response in r²SCAN, without spin–orbit coupling, and then at the isotropic Eliashberg equations, with an assumed μ* of 0.13, the conventional value (arXiv:cond-mat/9604124), which we take at the phonons' root mean square energy", "program": "dft", "known_error": "In our tests on 39 superconductors it gave 0.3 to 5.5 times the measured transition temperature, and typically 1.3 times, on 20 its λ was typically 1.5 times the value inferred from experiment, and a few metals that hardly superconduct, or don't, got transitions of up to 12 K."}, "notes": ["The DFT code relaxed the crystal again in r²SCAN, where its volume is 0.2% smaller, its cell's proportions change by 4% and its atoms move by up to 0.19 Å. Linear response gave its harmonic phonons and their coupling to the electrons, on a mesh that stands for a supercell 14 Å wide. The electrons' smearing of 0.4 eV, with which the phonons were calculated, can hide a weak charge-density wave. For the sums over the Fermi surface, the phonons and their coupling were interpolated onto a much denser mesh.", "Spin–orbit coupling is left out, which may matter with Pb.", "The remaining notes are on the crystal's structure and ground state.", "r²SCAN can give a metal moments that are too large, or that the real one lacks, and can choose the wrong order."], "caution": "Some of these results are doubtful; see the notes after them.", "values": {"electron_phonon_coupling_lambda": null, "superconducting_temperature_K": null}, "structure": {"cell": {"a": 9.717, "c": 6.962}, "sites": [["La", "4d", "1/3", "2/3", 0], ["La", "6g", 0.2611, 0, 0.25], ["Pb", "6g", 0.6175, 0, 0.25]], "relaxed_in": "r²SCAN", "starting_structure": "a calculated one from the Materials Project"}, "ground_state": {"method": "r²SCAN", "program": "dft", "energy_above_hull_meV_per_atom": 0, "magnetic_order": "ferromagnetic"}, "notes_on_the_results": {"notes": ["No value is given. The ground state has moments, which a run in PBEsol didn't keep, and this calculation is of the crystal without them.", "It is a semimetal or a poor metal, with a plasma energy of 1.4 eV in r²SCAN, whose few carriers depend too much on the functional and the mesh. The run's numbers follow all the same. They may be far off.", "Coupling: λ = 0.42, with 0.70 states per eV per atom at r²SCAN's Fermi level. The phonons that couple have a logarithmic mean of 6.3 meV and a root mean square of 8.3 meV, so λ⟨ω²⟩ = 28 meV². That product goes inversely as the mass of the atoms that move, so it weighs light atoms most, and compares the strength of scattering only between crystals of like masses. The highest phonon is 15.4 meV.", "Phonons under 7.1 meV give half of λ. By wavevector, the 38% of the zone that couples most strongly gives half. The three lowest of the 48 branches give 25%. By the atoms that move, La gives 0.25 and Pb gives 0.17.", "Transition: the isotropic Eliashberg equations give 0.15 K with an assumed repulsion of μ* = 0.13 at the phonons' root mean square energy, 0.33 K with 0.10 and none down to 0.1 K with 0.16. McMillan's formula gives 0.18 K, and Allen and Dynes's 0.19 K.", "The anisotropic equations, which let the gap vary over the Fermi surface as it can in a clean crystal, and follow the density of states away from the Fermi level, give 0.16 K. At a quarter of that temperature, the middle 90% of the states at the Fermi level have gaps of 0.018 to 0.028 meV, a spread of 41% of their mean. With a transition under 1 K, that spread is unsure, and isn't among the values.", "The coupling makes the electrons 1 + λ = 1.42 times as heavy, and with that their heat capacity over the temperature is γ = 18.74 mJ/(mol K²) per formula unit. The bands alone give a plasma energy of E = 1.4 eV and a Fermi speed of v = 0.19 × 10⁶ m/s, in the mean over directions. Without defects, the London penetration depth is then ħc√(1 + λ)/E = 173 nm. Mitrović's fit gives a superconducting gap of Δ = 0.0227 meV for the isotropic transition, and so a coherence length of ħv/(πΔ(1 + λ)) = 1230 nm.", "With an eighth of the points on the mesh for the Fermi surface, λ comes out within 1%, and the transition within 0.1 K. The full mesh's density of states is within 3% of the converged one. The phonons' own mesh wasn't refined."]}, "run_times": {"this_property": ["r²SCAN single point (16 atoms, 36 k-points): 35 s on 4 vCPUs (Intel Xeon).", "r²SCAN relaxation, 2 runs (16 atoms): 16 s (189 k-points, 2 steps) and 47 s (96 k-points, 6 steps) on 16 vCPUs (Intel Xeon).", "r²SCAN DFPT electron–phonon coupling with its ground state, Boltzmann resistivity and Eliashberg equations (16 atoms, 4×4×4 k-mesh, 2×2×2 q-mesh, 12×12×12 fine k- and q-mesh): 32 min on 60 vCPUs (Intel Xeon).", "Together these used 32 vCPU-hours."]}}